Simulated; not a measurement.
{"material": "amorphous SiO₂/largely crystalline HfO₂ with an oxide layer of 75% B and 25% In", "family": "dipole layers between amorphous silica and largely crystalline hafnia", "design": {"dopant": "B", "codopant": "In", "share": 25}, "added_cations_1e14_per_cm2": {"B": 5.44, "In": 1.81}, "method": "Learned potentials made this structure. NEP89 quenched the two films, and PET-MAD relaxed them, and then, with every mass set to 25 u, melted the middle of the stack at 5000 K, held it at 3200 K for 4.5 ps, cooled it to 1400 K in 9 ps and then to 100 K, and relaxed it. r²SCAN at 500 eV (PAW, Γ point, dipole correction) then relaxed it for up to 12 steps, towards 0.12 eV/Å. Atoms tagged 0 stayed where the potentials put them, and those tagged 2 moved as one body. The undoped stacks' and crystalline oxides' values were calculated beforehand in the DFT code, with the same PAW files. A threshold shift is the vacuum step of a blank, which is the same stack with a layer of HfO₂, less this stack's.", "check_against_measurements": "This method missed its check: for six elements, differences between mean shifts were 0.32 V off, where 0.25 was allowed and predicting no change gives 0.44. That supports a large change's direction, and not its size. The other quantities are unchecked. No measured shift was compared for B. No measured shift was compared for In.", "limits": "There is no silicon channel, gate metal or fixed charge, and the layer was put at the interface by hand. The potentials have no explicit long-range electrostatics. PET-MAD's energies favour large dipoles more than r²SCAN's do, so it probably exaggerates differences between layers. The slab's free faces can set its gap. The melt's height is fixed by an assumed volume for each oxide, which the added thickness mostly repeats.", "note": "This is one small glass. Its step scatters from glass to glass by 0.6 to 1.2 V, depending on the layer, so only the mean of many is a prediction. A state's shares are as the DFT code divides it among the atoms, and another division would give other shares.", "zero_of_the_shifts": "The blank only adds HfO₂ to HfO₂, which should shift nothing, yet its vacuum step lies 0.26 ± 0.05 V from that of the stack with no layer, for an unknown cause. So the zero of these shifts is unsure by about that much, and those from the blank were mostly more negative than the measured ones. This layer's mean shift is negative from the blank and positive from the stack with no layer, so the calculation doesn't show which way it moves a threshold.", "threshold_shift_of_all_cells_V": {"mean": -0.153, "standard_error": 0.076, "cells": 126, "mean_from_the_stack_with_no_layer": 0.111}, "r2SCAN": {"vacuum_step_hafnia_less_silica_eV": -0.699, "slab_gap_eV": 3.61, "highest_filled_state_shares": {"Si": 0.0, "O": 0.95, "Hf": 0.05, "B": 0.0, "In": 0.0}, "lowest_empty_state_shares": {"Si": 0.01, "O": 0.5, "Hf": 0.15, "B": 0.02, "In": 0.32}, "threshold_shift_V": -0.829, "largest_force_left_eV_per_angstrom": 0.114, "dopants": {"B": {"effective_coordination_number": 2.93, "oxygen_bond_angstrom": 1.365, "share_of_its_oxygens_on_Si": 0.2, "share_of_its_oxygens_on_Hf": 0.67}, "In": {"effective_coordination_number": 3.92, "oxygen_bond_angstrom": 2.052, "share_of_its_oxygens_on_Si": 0.12, "share_of_its_oxygens_on_Hf": 0.75}}, "Si_O_Si_bridges": 45, "oxygens_on_one_Si": 6, "O_O_bonds": 0}, "structure_from_the_learned_potentials": {"cell_angstrom": [10.5, 10.5, 29.0], "elements": "Si O O O O O O O O O Si O Si O O Si Si Si O O O O Si O O O O O Si O O Si O O O Si Si O O O O O O O O Si O Si O O Si Si Si O Si Si Si Si O O Si O O Si O O O Si O O Si O O O Hf Hf Hf O O Hf Hf O O O O Hf O O O Hf O O Hf O O O Hf O O Hf Hf Hf O Hf O O O O Hf O Hf O O O Hf Hf O O O O Hf O Hf O Hf O O O O Hf O O O O O O O Hf O O O O Hf Hf B O O B O O In O B B O O O O In O O B B O", "tags": "10111111100010110000100100100100111111000100100010111111100011001100011121121111111122221112121212122121122122222111212221212212122211211121122211111111111111111111", "positions_angstrom": [[6.246, 4.513, 12.14], [1.604, 3.578, 8.766], [9.02, 1.583, 9.828], [10.428, 3.454, 10.833], [7.632, 5.426, 12.164], [8.118, 9.705, 10.002], [7.079, 0.309, 12.23], [5.649, 4.753, 10.642], [5.624, 9.255, 10.651], [5.848, 6.997, 9.129], [1.526, 3.075, 7.233], [8.261, 9.441, 5.502], [7.214, 1.795, 12.902], [1.726, 1.472, 7.168], [9.797, 7.038, 12.082], [0.468, 8.139, 11.89], [8.939, 3.014, 6.148], [4.393, 4.19, 7.175], [9.164, 0.213, 7.625], [5.529, 4.785, 6.117], [4.135, 0.854, 10.638], [5.599, 0.946, 6.331], [9.341, 0.075, 6.008], [0.37, 9.415, 12.901], [7.541, 5.536, 7.686], [2.897, 3.779, 6.57], [3.475, 3.432, 14.711], [0.413, 10.182, 5.746], [8.28, 0.438, 8.946], [1.879, 7.484, 12.227], [4.138, 5.215, 8.408], [7.196, 8.347, 6.134], [1.708, 5.287, 10.834], [7.482, 8.134, 12.015], [1.613, 0.653, 9.898], [9.615, 2.128, 11.224], [1.608, 9.55, 9.571], [5.496, 5.022, 13.497], [1.435, 9.415, 7.986], [3.192, 10.084, 6.097], [8.231, 4.339, 5.445], [8.559, 2.517, 12.358], [5.116, 2.912, 7.871], [6.744, 0.899, 8.66], [8.333, 6.705, 9.921], [7.1, 5.345, 6.127], [7.702, 2.66, 7.172], [7.386, 6.855, 8.63], [3.048, 9.01, 10.082], [7.171, 6.848, 5.446], [1.424, 3.792, 10.352], [4.86, 5.853, 9.732], [2.628, 1.237, 11.056], [6.162, 2.897, 12.328], [4.386, 9.915, 9.915], [8.286, 6.789, 11.544], [7.086, 9.515, 11.255], [1.708, 10.411, 6.729], [7.702, 8.119, 7.664], [9.097, 1.572, 5.356], [4.061, 4.872, 14.294], [3.032, 5.459, 13.184], [4.488, 10.1, 8.326], [6.295, 1.896, 7.469], [0.465, 8.73, 10.363], [10.476, 1.035, 12.023], [5.653, 8.899, 6.152], [4.717, 10.113, 6.717], [10.487, 3.394, 6.659], [2.471, 2.828, 11.142], [2.671, 6.168, 11.792], [3.904, 6.546, 10.821], [4.665, 5.942, 23.643], [1.566, 5.312, 15.936], [4.647, 3.16, 18.393], [6.104, 9.445, 22.117], [10.193, 2.464, 18.058], [4.103, 2.041, 16.966], [9.916, 8.817, 15.434], [2.149, 0.737, 19.516], [5.062, 9.18, 18.189], [6.292, 4.33, 17.742], [3.289, 2.561, 19.667], [6.534, 5.799, 20.002], [2.223, 5.944, 23.592], [0.853, 2.444, 22.111], [9.916, 9.444, 23.643], [4.989, 0.695, 21.825], [0.459, 4.262, 18.259], [2.433, 2.138, 15.887], [6.337, 9.325, 19.899], [10.238, 7.694, 21.829], [6.27, 7.302, 15.593], [4.99, 7.693, 21.83], [6.674, 7.649, 17.562], [10.239, 4.195, 21.827], [7.905, 0.355, 19.29], [2.223, 2.444, 23.585], [3.983, 7.524, 18.182], [8.769, 4.193, 23.22], [6.106, 2.444, 22.122], [7.584, 4.011, 19.533], [9.916, 5.944, 23.643], [2.886, 6.45, 16.969], [9.811, 5.072, 15.307], [4.989, 4.193, 21.829], [2.265, 0.692, 21.63], [8.487, 3.782, 17.513], [0.854, 5.945, 22.117], [2.223, 9.448, 23.59], [3.517, 4.192, 23.218], [7.474, 2.447, 23.599], [7.517, 4.19, 21.636], [4.955, 7.905, 14.177], [1.891, 4.221, 19.548], [7.485, 7.508, 19.45], [7.517, 0.699, 21.636], [3.697, 10.35, 18.826], [7.516, 7.694, 21.635], [4.664, 9.443, 23.641], [3.517, 0.692, 23.215], [0.821, 2.405, 19.98], [6.103, 5.943, 22.119], [6.145, 2.683, 19.837], [3.518, 7.692, 23.219], [7.474, 9.447, 23.59], [6.5, 0.278, 17.814], [2.267, 4.196, 21.631], [1.009, 9.544, 19.958], [8.768, 7.693, 23.219], [9.917, 2.442, 23.64], [10.238, 0.693, 21.825], [1.189, 7.796, 17.549], [1.376, 1.315, 17.695], [4.664, 2.441, 23.644], [2.882, 8.042, 15.433], [3.338, 4.747, 18.199], [0.222, 7.747, 19.286], [7.474, 5.945, 23.592], [9.005, 0.83, 17.467], [9.111, 6.486, 19.116], [2.266, 7.694, 21.635], [0.854, 9.444, 22.115], [8.77, 0.693, 23.22], [4.161, 8.446, 15.132], [2.04, 0.408, 15.177], [4.419, 5.804, 15.664], [8.68, 5.71, 15.343], [1.167, 6.092, 20.024], [0.569, 3.128, 15.927], [7.543, 0.481, 16.033], [8.364, 6.989, 14.857], [0.856, 0.136, 12.495], [8.744, 8.352, 15.167], [8.74, 2.271, 19.594], [7.543, 9.022, 15.244], [4.95, 9.066, 16.111], [8.919, 9.107, 19.312], [1.285, 9.267, 16.01], [7.456, 5.247, 15.881], [2.2, 0.418, 12.406], [7.414, 4.384, 16.976], [0.517, 4.506, 15.775], [7.165, 1.698, 14.503]]}, "structure_after_r2SCAN": {"cell_angstrom": [10.5, 10.5, 29.0], "elements": "Si O O O O O O O O O Si O Si O O Si Si Si O O O O Si O O O O O Si O O Si O O O Si Si O O O O O O O O Si O Si O O Si Si Si O Si Si Si Si O O Si O O Si O O O Si O O Si O O O Hf Hf Hf O O Hf Hf O O O O Hf O O O Hf O O Hf O O O Hf O O Hf Hf Hf O Hf O O O O Hf O Hf O O O Hf Hf O O O O Hf O Hf O Hf O O O O Hf O O O O O O O Hf O O O O Hf Hf B O O B O O In O B B O O O O In O O B B O", "tags": "10111111100010110000100100100100111111000100100010111111100011001100011121121111111122221112121212122121122122222111212221212212122211211121122211111111111111111111", "positions_angstrom": [[6.192, 4.53, 12.101], [1.604, 3.578, 8.766], [9.041, 1.532, 9.871], [10.399, 3.463, 10.826], [7.572, 5.453, 12.17], [8.082, 9.676, 9.965], [7.074, 0.328, 12.175], [5.621, 4.775, 10.604], [5.573, 9.278, 10.662], [5.848, 6.997, 9.129], [1.526, 3.075, 7.233], [8.261, 9.441, 5.502], [7.169, 1.818, 12.839], [1.726, 1.472, 7.168], [9.755, 7.095, 12.086], [0.426, 8.192, 11.87], [8.939, 3.014, 6.148], [4.393, 4.19, 7.175], [9.164, 0.213, 7.625], [5.529, 4.785, 6.117], [4.12, 0.925, 10.566], [5.599, 0.946, 6.331], [9.341, 0.075, 6.008], [0.394, 9.444, 12.913], [7.541, 5.536, 7.686], [2.897, 3.779, 6.57], [3.273, 3.351, 14.51], [0.413, 10.182, 5.746], [8.28, 0.438, 8.946], [1.839, 7.521, 12.148], [4.138, 5.215, 8.408], [7.196, 8.347, 6.134], [1.617, 5.362, 10.69], [7.427, 8.139, 11.984], [1.575, 0.711, 9.883], [9.63, 2.12, 11.256], [1.572, 9.605, 9.571], [5.352, 5.009, 13.421], [1.435, 9.415, 7.986], [3.192, 10.084, 6.097], [8.231, 4.339, 5.445], [8.542, 2.519, 12.356], [5.116, 2.912, 7.871], [6.744, 0.899, 8.66], [8.333, 6.691, 9.92], [7.1, 5.345, 6.127], [7.702, 2.66, 7.172], [7.386, 6.855, 8.63], [3.006, 9.071, 10.097], [7.171, 6.848, 5.446], [1.382, 3.825, 10.335], [4.839, 5.874, 9.711], [2.62, 1.294, 11.019], [6.142, 2.918, 12.232], [4.355, 9.952, 9.912], [8.254, 6.803, 11.54], [7.052, 9.523, 11.22], [1.708, 10.411, 6.729], [7.702, 8.119, 7.664], [9.097, 1.572, 5.356], [3.861, 4.794, 14.134], [2.875, 5.376, 13.004], [4.488, 10.1, 8.326], [6.295, 1.896, 7.469], [0.405, 8.809, 10.356], [10.534, 1.106, 12.114], [5.653, 8.899, 6.152], [4.717, 10.113, 6.717], [10.487, 3.394, 6.659], [2.443, 2.885, 11.139], [2.59, 6.202, 11.674], [3.855, 6.58, 10.754], [4.233, 5.849, 23.342], [1.264, 5.215, 15.654], [4.237, 3.095, 18.141], [5.672, 9.352, 21.815], [9.793, 2.369, 17.792], [3.708, 1.948, 16.739], [9.469, 8.863, 15.216], [1.741, 0.65, 19.216], [4.668, 9.122, 17.895], [5.907, 4.189, 17.429], [2.864, 2.48, 19.389], [6.117, 5.696, 19.697], [1.791, 5.851, 23.291], [0.422, 2.351, 21.81], [9.484, 9.35, 23.342], [4.557, 0.602, 21.524], [0.082, 4.17, 17.919], [2.076, 2.085, 15.616], [5.918, 9.232, 19.612], [9.806, 7.601, 21.527], [5.876, 7.201, 15.314], [4.558, 7.6, 21.528], [6.273, 7.572, 17.27], [9.807, 4.102, 21.526], [7.511, 0.254, 19.053], [1.791, 2.351, 23.283], [3.596, 7.468, 17.943], [8.338, 4.099, 22.919], [5.675, 2.35, 21.82], [7.175, 3.908, 19.246], [9.484, 5.85, 23.342], [2.5, 6.405, 16.729], [9.488, 5.055, 15.093], [4.557, 4.099, 21.528], [1.833, 0.598, 21.328], [8.104, 3.631, 17.214], [0.423, 5.851, 21.816], [1.792, 9.354, 23.288], [3.085, 4.098, 22.916], [7.042, 2.353, 23.298], [7.085, 4.096, 21.335], [4.573, 7.818, 13.881], [1.473, 4.14, 19.25], [7.066, 7.403, 19.157], [7.085, 0.606, 21.335], [3.284, 10.264, 18.525], [7.084, 7.6, 21.334], [4.232, 9.35, 23.339], [3.085, 0.599, 22.913], [0.391, 2.314, 19.675], [5.672, 5.849, 21.818], [5.724, 2.598, 19.565], [3.086, 7.599, 22.917], [7.042, 9.354, 23.288], [6.132, 0.2, 17.554], [1.835, 4.102, 21.329], [0.592, 9.462, 19.654], [8.337, 7.6, 22.918], [9.486, 2.349, 23.339], [9.806, 0.6, 21.524], [0.787, 7.714, 17.254], [1.002, 1.252, 17.387], [4.233, 2.348, 23.342], [2.502, 7.97, 15.157], [2.944, 4.694, 17.95], [-0.202, 7.664, 18.989], [7.042, 5.852, 23.29], [8.679, 0.673, 17.285], [8.688, 6.391, 18.788], [1.835, 7.6, 21.333], [0.422, 9.351, 21.814], [8.338, 0.6, 22.918], [3.784, 8.366, 14.835], [1.638, 0.376, 14.879], [4.122, 5.765, 15.485], [8.34, 5.656, 15.132], [0.721, 5.998, 19.719], [0.224, 3.06, 15.589], [7.247, 0.346, 15.825], [8.017, 6.937, 14.657], [0.914, 0.182, 12.558], [8.333, 8.313, 14.918], [8.325, 2.19, 19.335], [7.118, 8.954, 14.941], [4.564, 8.985, 15.818], [8.506, 8.995, 19.083], [0.896, 9.202, 15.694], [7.12, 5.17, 15.639], [2.254, 0.43, 12.356], [7.045, 4.258, 16.686], [0.187, 4.438, 15.503], [7.031, 1.74, 14.427]]}, "run_times": ["melt and quench of 2 cells with the learned potential PET-MAD, 64 runs (164 atoms): 2,029 to 5,369 s each on 4 vCPUs (AMD EPYC, Intel Xeon).", "r²SCAN relaxation, 127 runs (164 atoms): 110 to 740 s each on 16 vCPUs (AMD EPYC, Intel Xeon).", "HSE06 single point, 4 runs (164 atoms): 589 to 679 s each on 16 vCPUs (AMD EPYC)."]}